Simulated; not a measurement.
{"formula": "RbFeBr3", "space_group": "C2/c", "property": "band gap", "method": {"name": "HSE06, without phonons or spin–orbit coupling", "program": "dft", "known_error": "In our tests on 44 magnetic insulators of 3d metals, HSE06 missed the measured gap, mostly an edge of absorption, by 0.7 eV on average, and was usually too wide."}, "notes": ["Whether the gap is direct is judged in the zone of the magnetic cell, which is twice as large as the crystal's primitive cell and folds its bands.", "Excitations within a partly filled d shell can absorb light far below this gap.", "The remaining notes are on the crystal's structure and ground state.", "r²SCAN+U+rVV10 can choose the wrong magnetic order, or give one to a crystal that really has none.", "With a U, an order of the d orbitals can distort a crystal far more than it really does."], "structure": {"cell": {"a": 7.338, "b": 12.854, "c": 6.316, "beta": 94.09}, "sites": [["Rb", "4e", 0, 0.3283, 0.25], ["Fe", "4a", 0, 0, 0], ["Br", "4e", 0, 0.8337, 0.25], ["Br", "8f", 0.2495, 0.0807, 0.2829]], "relaxed_in": "r²SCAN+U+rVV10 (U = 2.5 eV on Fe)", "starting_structure": "a calculated one, made by putting other elements into a structure from the Materials Project or the Crystallography Open Database and relaxing it with the learned potential PET-OMat"}, "values": {"band_gap_eV": 3.79, "gap_type": "direct", "least_direct_gap_eV": 3.79, "sizes_of_the_largest_moments_within_atomic_spheres_μB": {"Fe": 3.62}}, "measured": ["Measured on RbFeBr3 (P63cm): ordered moment 2.2 μB (powder, for Fe, 1.7 K, triangular model, all Fe moments equal; collinear model fits equally well, neutron diffraction).", "Measured on RbFeBr3 (P63cm): ordered moment 2.7 μB (powder, for Fe, 1.7 K, collinear model, one-third of Fe moments zero, neutron diffraction)."], "ground_state": {"method": "r²SCAN+U+rVV10", "program": "dft", "energy_above_hull_meV_per_atom": 0, "band_gap_eV": 3.14, "magnetic_order": "antiferromagnetic"}, "notes_on_the_results": {"notes": ["The remaining notes are on the crystal's structure and ground state.", "The crystal's relaxation began in space group P6_3/mmc with 10 atoms in the primitive cell, and didn't keep that symmetry."]}, "run_times": {"this_property": ["HSE06 single point with band energies (20 atoms, 8 k-points, bands at 4 k-points, spin-polarised): 31 s on 16 vCPUs (AMD EPYC)."]}}